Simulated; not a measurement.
{"formula": "MgCdTe2", "space_group": "P-4m2", "property": "point defect", "of": {"defect": "Cd on Te's site"}, "method": {"name": "HSE06 supercell at one k-point, with the atoms held where r²SCAN+rVV10 left them after a search in PBEsol, and corrected for its size", "program": "VASP 6.6.1, with our DFT code for the band gap and the permittivities, and pydefect 0.10.1 for the correction", "known_error": "This sort of defect wasn't checked systematically, but donors' levels deeper than 0.1 eV were 0.3 eV from measured ones on average, and anion vacancies' 0.5 eV."}, "notes": ["Charges from +2 to −4 were calculated, in a supercell of 48 atoms whose images lie 12.1 Å apart. There, at one mean-value k-point, away from Γ, VASP relaxed 26 defect structures with PBEsol, and then, with r²SCAN+rVV10, the best at each charge that the defect held. A relaxation stops, often at its first step in the second functional, once it is predicted to gain under 4 meV more in the first or 8 meV in the second, and that gain is counted. One that runs out of steps may have up to 50 meV left. The size correction (after Kumagai and Oba) uses a static permittivity of 8.6 to 8.7 by axis.", "Only the nearest neighbours are listed, so longer bonds may be left out.", "The remaining notes are on the crystal's structure and ground state.", "The gap in r²SCAN+rVV10 is typically 20 to 30% too narrow, by our tests.", "With spin–orbit coupling a gap in r²SCAN+rVV10 is usually too narrow, so it needn't be nearer the real one than the gap without."], "values": {"host_band_gap_eV": 2.37, "stable_charges": [2, 0], "further_charges_may_be_stable": true, "transition_levels": [{"charges": "+2/0", "above_valence_band_eV": 1.36, "below_conduction_band_eV": 1.01}]}, "structure": {"cell": {"a": 4.589, "c": 6.454}, "sites": [["Mg", "1a", 0, 0, 0], ["Cd", "1c", 0.5, 0.5, 0.5], ["Te", "2g", 0, 0.5, 0.2445]], "relaxed_in": "r²SCAN+rVV10", "starting_structure": "a calculated one from the Materials Project"}, "ground_state": {"method": "r²SCAN+rVV10", "program": "our DFT code", "energy_above_hull_meV_per_atom": 3, "magnetic_order": "none"}, "notes_on_the_results": {"notes": ["VASP then ran HSE06 on five of the defect's structures and on the perfect cell, with the atoms held. Those are the states that were stable in r²SCAN or might become so, and the hybrid hasn't tested any other charge. The valence-band top is the perfect cell's highest level, moved by r²SCAN's step from its k-point to the true top, and the gap of 2.4 eV is HSE06's by our DFT code. These values leave out spin–orbit coupling, which narrows the ground state's gap by 0.25 eV.", "As the Fermi level rises through the gap, the defect's charge goes from +2 to 0. (+2/0) lies 1.36 eV above the valence-band top and 1.01 eV below the conduction-band bottom. It takes more than one electron at once, but there the charge +1 lies 0.03 eV higher, so near that a negative U isn't shown. No negative state was found to be stable in the gap (though the crossing (0/−1) lies only 0.03 eV inside the conduction band).", "Counting from the valence-band top, the study from r²SCAN+rVV10's energies, in the same gap, has (+2/0) at 1.19 eV; (0/−1) at 2.32 eV.", "At a charge of 0, it has 2 Mg at 2.87 Å and 2 Cd at 2.87 to 2.91 Å, where Te had 2 Mg at 2.78 Å and 2 Cd at 2.83 Å, and lies 0.4 Å off the site, and 2 Cd atoms have moved 0.9 to 1.0 Å off their sites. At a charge of +2, it has 1 Cd at 3.02 Å, 2 Mg at 3.06 Å and 3 Te at 3.31 to 3.36 Å, where Te had 2 Mg at 2.78 Å and 2 Cd at 2.83 Å (of which 1 Cd is now 5.19 Å away), and lies 1.7 Å off the site."]}, "run_times": {"this_property": ["Our DFT code, r²SCAN single point, 2 runs (4 atoms): 6 s (64 k-points) and 6 s (256 k-points) on 4 vCPUs (AMD EPYC).", "Our DFT code, r²SCAN single point with band energies, 3 runs (4 atoms): from 4 s (245 k-points, bands at 4 k-points) to 9 s (64 k-points, bands at 66 k-points) on 4 vCPUs, summing to 19 s.", "Our DFT code, HSE06 single point with band energies (4 atoms, 64 k-points, bands at 1 k-point): 11 s on 16 vCPUs (AMD EPYC).", "Our DFT code, r²SCAN DFPT Γ-point phonons, permittivity and Born charges with their ground state (4 atoms, 108 k-points, further k-points of its own for the field's response): 1.9 min on 4 vCPUs (Intel Xeon Platinum 8259CL).", "pydefect, finite-size charge corrections, 31 runs: 2 to 4 s each on 4 vCPUs, summing to 67 s.", "Its runs, timed or not, include those on the perfect crystal, and the semilocal search for the defect's structures."]}}